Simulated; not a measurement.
{"formula": "Na2TbWO4(PO4)", "space_group": "Ibca", "property": "refractive index and optical absorption", "method": {"name": "r²SCAN by independent particles, moved to HSE06's gap, without excitons, local fields, phonons or spin–orbit coupling", "program": "our DFT code", "known_error": "We have no test with 4f electrons held in the core, and in our tests on 54 other crystals with direct gaps over 1.2 eV, it missed the refractive index measured below the gap by 3% on average."}, "notes": ["If p, d or f levels of W form a band edge, spin–orbit coupling mixes them, which can brighten a weak or forbidden transition, though not one that parity forbids, and can shrink the spread between polarisations. The 4f electrons of Tb are held in the core, so every transition from or to them is missing, and the real crystal can absorb light below these onsets.", "The onsets share the error of HSE06's gap. In our tests on 35 oxides of early transition metals to which it gave over 4 eV, HSE06's gap was always wider than the measured one, mostly an edge of absorption, by 1.0 eV on average.", "Coordinates of k are in the reciprocal axes of the conventional cell.", "The remaining notes are on the crystal's structure and ground state.", "Tb is calculated as trivalent, with its 4f electrons held in the core, so their moment and levels are left out. Its PAW file is pslibrary's, regenerated with an added f projector that was set by agreement with VASP.", "Tb's filled 4f level can really lie above the anions' bands, and narrow the gap greatly.", "The gap in r²SCAN is usually too narrow, unless a real 4f level lies inside it.", "The ground state's values with spin–orbit coupling are our DFT code's without it, plus the changes that VASP finds in r²SCAN, since our DFT code can't add it with our PAW files that hold 4f electrons in the core."], "caution": "Some of these results are doubtful; see the notes after them.", "values": {"refractive_index_at_long_wavelengths": 1.7, "electronic_permittivity": 2.9, "refractive_index_at_589_nm": 1.72, "refractive_index_at_589_nm_by_polarisation": {"along a": 1.71, "along b": 1.75, "along c": 1.72}, "birefringence_at_long_wavelengths": 0.041, "birefringence_at_589_nm": 0.043, "abbe_number": 48, "onset_of_direct_absorption_at_1_per_μm_eV": 6.51, "onset_above_band_gap_eV": 0.06, "onset_of_direct_absorption_at_10_per_μm_eV": 6.75, "direct_absorption_at_589_nm_per_μm": 0, "efficiency_of_an_ideal_solar_cell_0.5_μm_thick_by_direct_absorption_percent": 0.0}, "structure": {"cell": {"a": 6.922, "b": 12.136, "c": 17.951}, "sites": [["Na", "16f", 0.0074, 0.0491, 0.1545], ["Tb", "8d", 0.25, 0.3213, 0], ["W", "8e", 0, 0.25, 0.3207], ["P", "8d", 0.25, 0.0686, 0], ["O", "16f", 0.0386, 0.1297, 0.767], ["O", "16f", 0.0756, 0.1473, 0.0073], ["O", "16f", 0.2085, 0.2272, 0.3777], ["O", "16f", 0.2388, 0.0068, 0.5686]], "relaxed_in": "r²SCAN", "starting_structure": "a calculated one from the Materials Project"}, "ground_state": {"method": "r²SCAN", "program": "our DFT code", "energy_above_hull_meV_per_atom": 25, "magnetic_order_without_4f_moments": "none"}, "notes_on_the_results": {"notes": ["Every transition is moved up by 1.08 eV, which makes the least direct gap 6.48 eV, as in HSE06. The band gap in HSE06 is 6.45 eV, and without phonons nothing is absorbed between the two.", "The transition across r²SCAN's least direct gap, at the zone-boundary point k = (0, 0, 1), is weak: its Kane energy 2|p|²/m is 0.24 eV, as a mean over polarisations (0.71 along a, 0.00 along b and 0.00 along c). That is summed over the 2 transitions within about 0.03 eV of the lowest. The first transition at that point whose mean Kane energy is 1 eV or more lies 0.37 eV higher.", "Some polarisation reaches 1 per μm at 6.48 eV, and at 6.60 eV all of them do, a spread of 0.12 eV. By axis, it is first reached at 6.48 eV along a, 6.60 eV along b and 6.52 eV along c.", "Up to 13 eV, the mean ε₂, smoothed by 0.1 eV, has peaks of 3.9 at 7.2 eV and 4.6 at 10.7 eV.", "Spin–orbit coupling, which is left out, narrows the least direct gap by an estimated 0.05 eV, and may move the onsets by as much."]}, "run_times": {"this_property": ["Our DFT code, HSE06 single point with band energies (52 atoms, 16 k-points, bands at 3 k-points): 4.6 min on 32 vCPUs (AMD EPYC).", "Our DFT code, r²SCAN single point with independent-particle optics (52 atoms, 24 k-points, 12-point k-mesh for the optics, 391 bands, k·p interpolation between the k-points): 75 s on 16 vCPUs (AMD EPYC).", "Our DFT code, r²SCAN single point with independent-particle optics (52 atoms, 24 k-points, 1 k-point for the optics, 139 empty bands): 37 s on 16 vCPUs (AMD EPYC).", "Together these used 2.9 vCPU-hours."]}}